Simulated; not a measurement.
{"formula": "Cu3VSe4", "space_group": "P-43m", "property": "point defect", "of": {"defect": "V on Cu's site"}, "method": {"name": "HSE06 supercell at one k-point, with the atoms held where r²SCAN left them after a search in PBEsol, and corrected for its size", "program": "VASP 6.6.1, with our DFT code for the band gap and the permittivities, and pydefect 0.10.1 for the correction", "known_error": "This sort of defect wasn't checked systematically, but donors' levels deeper than 0.1 eV were 0.3 eV from measured ones on average, and anion vacancies' 0.5 eV."}, "notes": ["VASP then ran HSE06 on five of the defect's structures and on the perfect cell, with the atoms held. Those are the states that were stable in r²SCAN or might become so, with any other spin that lay lowest in PBEsol but that neither of the two could hold, and the hybrid hasn't tested any other charge. The valence-band top is the perfect cell's highest level, moved by r²SCAN's step from its k-point to the true top, and the gap of 1.7 eV is HSE06's by our DFT code.", "Only the nearest neighbours are listed, so longer bonds may be left out.", "The remaining notes are on the crystal's structure and ground state.", "r²SCAN puts Cu's and Ag's filled d levels too high, so such a compound's gap is typically 0.6 to 1.1 eV too narrow, and can close."], "caution": "Some of these results are doubtful; see the notes after them.", "structure": {"cell": {"a": 5.582}, "sites": [["Cu", "3c", 0, 0.5, 0.5], ["V", "1b", 0.5, 0.5, 0.5], ["Se", "4e", 0.2573, 0.2573, 0.2573]], "relaxed_in": "r²SCAN", "starting_structure": "a calculated one from the Materials Project"}, "values": {"host_band_gap_eV": 1.73, "stable_charges": null, "transition_levels": [{"charges": "+1/0", "above_valence_band_eV": null, "below_conduction_band_eV": null}, {"charges": "0/-1", "above_valence_band_eV": null, "below_conduction_band_eV": null}, {"charges": "-1/-2", "above_valence_band_eV": null, "below_conduction_band_eV": null}]}, "ground_state": {"method": "r²SCAN", "program": "our DFT code", "energy_above_hull_meV_per_atom": 0, "magnetic_order": "none"}, "notes_on_the_results": {"notes": ["Charges from +4 to −2 were calculated, in a supercell of 48 atoms whose images lie 9.7 Å apart. There, at one mean-value k-point, away from Γ, VASP relaxed 34 defect structures with PBEsol, and then, with r²SCAN, the best at each charge that the defect held. A relaxation stops, often at its first step in the second functional, once it is predicted to gain under 4 meV more in the first or 8 meV in the second, and that gain is counted. One that runs out of steps may have up to 50 meV left. The size correction (after Kumagai and Oba) uses a static permittivity of 8.1.", "As the Fermi level rises through the gap, the defect's charge seems to go from +1 to 0, then −1, then −2. (+1/0) isn't settled, and came out 0.31 eV above the valence-band top and 1.42 eV below the conduction-band bottom. (0/−1) isn't settled, and came out 1.21 eV above the valence-band top and 0.52 eV below the conduction-band bottom. (−1/−2) isn't settled, and came out 1.26 eV above the valence-band top and 0.47 eV below the conduction-band bottom.", "Counting from the valence-band top, the study from r²SCAN's energies, in the same gap, has (+1/0) at 0.70 eV; (0/−1) at 1.40 eV.", "At a charge of +1, with three unpaired electrons and 45% of the atoms' spin on one V, it has 4 Se at 2.43 Å and 2 V at 2.93 Å, where Cu had 4 Se at 2.39 Å and 2 V at 2.79 Å. At a charge of 0, with two unpaired electrons and 86% of the atoms' spin on three V, it has 4 Se at 2.42 to 2.45 Å and 2 V at 2.75 to 2.95 Å, where Cu had 4 Se at 2.39 Å and 2 V at 2.79 Å. At a charge of −1, with one unpaired electron and 53% of the atoms' spin on one V, it has 4 Se at 2.43 Å and 2 V at 2.84 Å, where Cu had 4 Se at 2.39 Å and 2 V at 2.79 Å. At a charge of −2, with two unpaired electrons and 61% of the atoms' spin on two V, it has 4 Se at 2.38 Å and 2 V at 2.82 Å, where Cu had 4 Se at 2.39 Å and 2 V at 2.79 Å.", "In HSE06 some of the charge is in a band at a charge of +2, so that state is left out.", "Where V has a partly filled d or f shell, its levels are less sure, since its structures and spins come from semilocal functionals, and a hybrid too can misplace such a shell. At a charge of −1 and −2 the host's own atoms have taken moments in the hybrid, which the runs without spin lack. That can make it far too stable, so these levels and energies can't be trusted.", "In r²SCAN another spin lay about as low at a charge of −1. The hybrid may not have been run with that spin, so such a charge may be more stable than it seems here."]}, "run_times": {"this_property": ["Our DFT code, r²SCAN single point (8 atoms, 54 k-points): 7 s on 4 vCPUs (AMD EPYC).", "Our DFT code, HSE06 single point with band energies (8 atoms, 5×5×5 k-mesh, bands at 4 k-points): 63 s on 16 vCPUs (AMD EPYC).", "Our DFT code, r²SCAN single point with band energies (8 atoms, 108 k-points, bands at 4 k-points): 13 s on 4 vCPUs (Intel Xeon).", "Our DFT code, r²SCAN DFPT Γ-point phonons, permittivity and Born charges with their ground state (8 atoms, 128 k-points, further k-points of its own for the field's response): 59 s on 4 vCPUs (AMD EPYC 9R45).", "pydefect, finite-size charge corrections, 41 runs: 1 to 4 s each on 4 vCPUs, summing to 94 s.", "Its runs, timed or not, include those on the perfect crystal, and the semilocal search for the defect's structures."]}}